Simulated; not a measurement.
{"formula": "BaY2CuO5", "space_group": "Pnma", "property": "a calculation that gave no result", "of": "the electronic and static permittivities, Born charges and optical vibrations at Γ", "method": {"name": "the dielectric response, starting from the crystal as relaxed in HSE06", "program": "Our DFT code and perhaps 0.2.0", "in_general": "Perturbation theory gives the electronic permittivity and, except in most magnets, the Born charges. Where it can't take the ground state's functional, another stands in. Harmonic vibrations give the ions' part. Against measurements, r²SCAN's electronic permittivity was typically 5% off (HSE06's 2%), at worst 31% high or 66% low, and the top frequency 3%. Across 120 crystals, r²SCAN's static permittivity was typically 4% off below 20, and 21% above. Our DFT code gives the electrons' response and force constants. A repeat uses VASP. Our own scripts take slopes where runs give only forces or Berry phases, impose symmetry and sum rules, find the modes, and apply Gonze and Lee's formulas."}, "notes": ["Its times may leave out other runs that it had begun."], "structure": {"cell": {"a": 12.139, "b": 5.648, "c": 7.156}, "sites": [["Ba", "4c", 0.0953, 0.25, 0.0686], ["Y", "4c", 0.2123, 0.25, 0.6148], ["Y", "4c", 0.4263, 0.25, 0.8957], ["Cu", "4c", 0.3398, 0.25, 0.2846], ["O", "4c", 0.4005, 0.25, 0.5813], ["O", "8d", 0.0683, 0.507, 0.663], ["O", "8d", 0.2281, 0.0045, 0.3552]], "relaxed_in": "HSE06", "starting_structure": "a measured one from the Crystallography Open Database"}, "notes_on_the_results": {"notes": ["It was stopped before it finished."]}, "run_times": {"this_calculation": ["Our DFT code, HSE06 single point (72 atoms, 8 k-points, spin-polarised): 2.5 min on 16 vCPUs (AMD EPYC).", "Our DFT code, HSE06 DFPT permittivity and Born charges with their ground state, unfinished (72 atoms, 8 k-points, spin-polarised): 12 h on 32 vCPUs (Intel Xeon).", "Together these used 377 vCPU-hours."]}}